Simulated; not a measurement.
{"formula": "Ca2SiO4", "space_group": "P2_1/c", "property": "point defect", "of": {"defect": "Li on Ca's site", "site": ["Ca", "4e", 0.2952, 0.6562, 0.5688]}, "method": {"name": "DD-RSH-CAM supercell at one k-point, with the atoms held where r²SCAN left them after a search in PBEsol, and corrected for its size", "program": "VASP 6.6.1, with our DFT code for the band gap and the permittivities, and pydefect 0.10.1 for the correction", "known_error": "Four deep acceptors' levels were 0.4 to 1.2 eV deeper than measured."}, "notes": ["VASP then ran DD-RSH-CAM on four of the defect's structures and on the perfect cell, with the atoms held. Those are the states that were stable in r²SCAN or might become so, and the hybrid hasn't tested any other charge. The valence-band top is the perfect cell's highest level, moved by r²SCAN's step from its k-point to the true top, and the gap of 8.6 eV is DD-RSH-CAM's by our DFT code. DD-RSH-CAM's share of exact exchange falls from 100% at short range to 32% at long range, which is the inverse of the crystal's electronic permittivity, and is half way between at 0.3 Å.", "This Li has no valence electron left to give once the defect's charge is −1, so at +1 the further holes are on the host's atoms, some of which may have formed a new bond. Only the nearest neighbours are listed, so longer bonds may be left out.", "The remaining notes are on the crystal's structure and ground state.", "A real form can lie above another if it is made at high pressure or temperature. DFT can also misrank two forms, as r²SCAN puts rutile above anatase, and hcp Co above bcc.", "The gap in r²SCAN is typically 20 to 30% too narrow, by our tests."], "caution": "Some of these results are doubtful; see the notes after them.", "structure": {"cell": {"a": 5.505, "b": 6.738, "c": 10.387, "beta": 117.03}, "sites": [["Ca", "4e", 0.017, 0.0023, 0.2985], ["Ca", "4e", 0.2952, 0.6562, 0.5688], ["Si", "4e", 0.3494, 0.2184, 0.5817], ["O", "4e", 0.1499, 0.1679, 0.1375], ["O", "4e", 0.2752, 0.1704, 0.9271], ["O", "4e", 0.2755, 0.5138, 0.0583], ["O", "4e", 0.3287, 0.7501, 0.3066]], "relaxed_in": "r²SCAN", "starting_structure": "a measured one from the Crystallography Open Database"}, "values": {"host_band_gap_eV": 8.56, "stable_charges": [1, 0, -1], "further_charges_may_be_stable": true, "transition_levels": [{"charges": "+1/0", "above_valence_band_eV": 1.48, "below_conduction_band_eV": 7.08}, {"charges": "0/-1", "above_valence_band_eV": 2.05, "below_conduction_band_eV": 6.51}]}, "ground_state": {"method": "r²SCAN", "program": "our DFT code", "energy_above_hull_meV_per_atom": 14, "magnetic_order": "none"}, "notes_on_the_results": {"notes": ["Charges from +1 to −1 were calculated, in a supercell of 112 atoms whose images lie 11.5 Å apart. There, at one mean-value k-point, away from Γ, VASP relaxed eight defect structures with PBEsol, and then, with r²SCAN, the best at each charge that the defect held. A relaxation stops, often at its first step in the second functional, once it is predicted to gain under 4 meV more in the first or 8 meV in the second, and that gain is counted. One that runs out of steps may have up to 50 meV left. The size correction (after Kumagai and Oba) uses a static permittivity of 11.0 to 13.6 by axis. Of two sites it is on the one that is lowest at a charge of −1, by 0.57 eV in PBEsol. Its other charges were started only there, and on another site its levels may differ.", "As the Fermi level rises through the gap, the defect's charge goes from +1 to 0, then −1. (+1/0) lies 1.48 eV above the valence-band top and 7.08 eV below the conduction-band bottom. (0/−1) lies 2.05 eV above the valence-band top and 6.51 eV below the conduction-band bottom.", "Counting from the valence-band top, the study from r²SCAN's energies, in HSE06's gap of 6.6 eV, has (0/−1) at 1.50 eV. That puts (0/−1) 5.15 eV below HSE06's conduction-band bottom. That study's energy at a charge of 0 isn't plain r²SCAN's, whose self-interaction tends to spread a carrier. The trapped hole's energy is taken from its orbital, as calculated in the same structure without that carrier.", "At a charge of −1, it has 3 O at 1.83 to 2.16 Å, where Ca had 6 O at 2.23 to 2.62 Å (of which 3 O are now 3.35 to 3.52 Å away), and lies 1.0 Å off the site. At a charge of 0, with one unpaired electron and 90% of the atoms' spin on two O, it has 3 O at 1.95 to 2.20 Å, where Ca had 6 O at 2.23 to 2.62 Å (of which 3 O are now 2.88 to 3.20 Å away), and lies 0.5 Å off the site. At a charge of +1, it has 5 O at 2.07 to 2.34 Å, where Ca had 6 O at 2.23 to 2.62 Å (of which 2 O are now 2.95 to 3.17 Å away), and lies 0.7 Å off the site, and one O atom has moved 1.0 Å off its site.", "At a charge of +1, DD-RSH-CAM leaves a force of 1.9 eV/Å, net of any in the perfect cell, on an atom, so that state might gain up to some tenths of an eV by relaxing. With self-interaction taken out, the study in r²SCAN traps a hole 1.50 eV from the valence-band top, at a charge of 0. Methods can differ by half an eV or more on such a carrier, even on one structure.", "No starting structure put a second hole into the first one's distortion, so a state with two may lie lower than any here, which would deepen its level or add one.", "In the study in r²SCAN, the last hole at a charge of +1 is bound hardly more deeply, if at all, than one that traps itself in the perfect crystal, which gains 1.17 eV with its self-interaction avoided. So it may belong or pass to the host, and that charge may not be stable. In our tests on nine oxides of Zn, Cd or main-group metals, DD-RSH-CAM's gap was always wider than the measured one, by 0.7 eV on average. So this gap may be too wide, and levels may lie nearer one edge or both than is given.", "The remaining notes are on the crystal's structure and ground state.", "The crystal lies 14 meV per atom above another structure of this formula, a measured one (COD 9014595) in space group Pnma."]}, "run_times": {"this_property": ["Our DFT code, r²SCAN DFPT permittivity and Born charges with their ground state (28 atoms, 30 k-points, further k-points of its own for the field's response): 10 s on 16 vCPUs (AMD EPYC).", "Our DFT code, RPA@r²SCAN dielectric matrix at one q-point with its ground state (28 atoms, 2 k-points, 1,432 empty bands, 150 eV screening cutoff): 42 s on 16 vCPUs (AMD EPYC).", "Our DFT code, DD-RSH-CAM single point (28 atoms, 18 k-points): 80 s on 16 vCPUs (AMD EPYC).", "Our DFT code, r²SCAN single point (28 atoms, 30 k-points): 12 s on 4 vCPUs (AMD EPYC).", "Our DFT code, HSE06 single point (28 atoms, 18 k-points): 55 s on 16 vCPUs (AMD EPYC).", "Our DFT code, r²SCAN single point with band energies (28 atoms, 72 k-points, bands at 4 k-points): 8 s on 16 vCPUs (AMD EPYC).", "Our DFT code, r²SCAN DFPT Γ-point phonons, permittivity and Born charges with their ground state (28 atoms, 30 k-points, further k-points of its own for the field's response): 61 s on 16 vCPUs (AMD EPYC).", "pydefect, finite-size charge corrections, 20 runs: 2 to 4 s each on 4 vCPUs, summing to 58 s.", "Its runs, timed or not, include those on the perfect crystal, and the semilocal search for the defect's structures."]}}